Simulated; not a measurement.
{"formula": "SnTe2Se6", "space_group": "C2/m", "property": "orbital make-up of the electronic states", "method": {"name": "r²SCAN+rVV10, with Löwdin's projections of the states", "program": "our DFT code", "known_error": "In our tests on 61 crystals, our DFT code and VASP agreed within 0.05 eV on a centre and 1 point on a share nine times in ten, but another choice of orbitals often changes a share by 10 to 60% of itself, and typically moves a centre by 0.1 eV, or by 0.3 for an early metal's d and 0.7 for a metal's p."}, "notes": ["Our DFT code projects the states on free atoms' orbitals, made orthogonal by Löwdin's method, and our own script averages over energy, so counts and shares are approximate.", "A shell's centre is the mean energy of the middle 80% of its filled states, over all its element's atoms, and its marks are the means around their 10% and 90% points. Its count includes its share of the bonds, so a formally empty shell has one too.", "Energies are from the valence-band top, and states are counted down to −17 eV. A shell may have gaps between its marks, so its centre is a mean and needn't be a level. Weight in a distant band can pull a mark far out, and the centre too.", "The shares of the highest filled and the lowest empty state are means over any states that are degenerate with them. Those within 0.3 eV can differ, since a flatter band nearby can outweigh that state.", "The rest of the states lies in shells that aren't named, such as most elements' outer s, or in no orbital, as between the atoms.", "These states are calculated without spin–orbit coupling, which would split Se 4p, Sn 5p and Te 5p."], "caution": "The crystal's structure or ground state is in some doubt; see the notes after the results.", "values": {"filled_shells": {"Sn 5s": {"electrons_per_atom": 1.3, "centre_eV": -7.92, "lower_mark_eV": -13.6, "upper_mark_eV": -5.9}, "Sn 5p": {"electrons_per_atom": 2.1, "centre_eV": null, "lower_mark_eV": null, "upper_mark_eV": -2.2}, "Te 5s": {"electrons_per_atom": 2.0, "centre_eV": -11.48, "lower_mark_eV": -14.9, "upper_mark_eV": -3.0}, "Te 5p": {"electrons_per_atom": 3.2, "centre_eV": null, "lower_mark_eV": null, "upper_mark_eV": -2.9}, "Se 4p": {"electrons_per_atom": 4.4, "centre_eV": -2.58, "lower_mark_eV": -5.8, "upper_mark_eV": -0.8}}, "shares_within_0.3_eV_of_the_valence_band_top_percent": {"Se 4p": 83, "Te 5s": 13, "Te 5p": 2, "the rest": 2}, "shares_within_0.3_eV_of_the_conduction_band_bottom_percent": {"Se 4p": 53, "Sn 5s": 30, "Te 5p": 8, "Sn 5p": 1, "the rest": 7}, "shares_of_the_highest_filled_state_percent": {"Se 4p": 84, "Te 5s": 13, "Sn 5p": 1, "the rest": 2}, "shares_of_the_lowest_empty_state_percent": {"Se 4p": 53, "Sn 5s": 35, "Te 5p": 5, "the rest": 7}}, "structure": {"cell": {"a": 16.757, "b": 3.902, "c": 7.707, "beta": 102.26}, "sites": [["Sn", "2a", 0, 0, 0], ["Te", "4i", 0.3341, 0, 0.6674], ["Se", "4i", 0.1657, 0, 0.0696], ["Se", "4i", 0.1604, 0, 0.5912], ["Se", "4i", 0.504, 0, 0.7532]], "relaxed_in": "r²SCAN+rVV10", "starting_structure": "a calculated one from the Alexandria database"}, "ground_state": {"method": "r²SCAN+rVV10", "program": "our DFT code", "energy_above_hull_meV_per_atom": 14, "magnetic_order": "none"}, "notes_on_the_results": {"notes": ["Part of Sn 5p lies far down, among the s bands, which pull its lower mark down to −13.6 eV, and can pull its centre too, which comes out at −5.62 eV, so neither is given as a value.", "Part of Te 5p lies far down, among the s bands, which pull its lower mark down to −10.4 eV, and can pull its centre too, which comes out at −4.87 eV, so neither is given as a value.", "The remaining notes are on the crystal's structure and ground state.", "In r²SCAN+rVV10, a gap as narrow as this crystal's is often half the real one, or less."]}, "run_times": {"this_property": ["Our DFT code, r²SCAN+rVV10 single point with density of states (9 atoms, 256 k-points, 1,800-point k-mesh for the density of states): 49 s on 16 vCPUs (AMD EPYC)."]}}